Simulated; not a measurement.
{"material": "amorphous Si₀.₈Ca₀.₂O₁.₈ on 4H-SiC", "family": "amorphous insulators on GaN and silicon carbide", "design": {"channel": "4H-SiC", "host": "Si", "guest": "Ca", "share": 0.2, "nitrogen": 0}, "what": "one periodic stack of amorphous Si₀.₈Ca₀.₂O₁.₈ and 4H-SiC(0001), with two interfaces", "formula": "Ca8C120H24O84Si152", "method": "Quenched from the melt with the learned potential PET-MAD, and partly relaxed in r²SCAN with the channel's inner planes held. The barriers use this stack's line-up, HSE06 edges for the channel, and dielectric-dependent PBE0 edges for the vibrating glass. The channel is two mirrored halves, whose backs are capped with hydrogen and face each other across a gap.", "check_against_measurements": {"summary": "Barriers for holes were compared with 18 photoemission values from three groups, mostly of simple oxides on GaN. A change of insulator within one group's values was 0.63 eV off, against 1.03 eV for predicting no change, but among the metal oxides alone it was hardly better than predicting no change. Barriers for electrons failed the same check (1.6 eV off, no better than no change), and oxynitrides, the interface's own dipole and the other properties are unchecked.", "properties": {"barrier for holes": {"bar": "missed, with an error in a change of 0.63 eV, where 0.5 was allowed and predicting no change gives 1.03", "least_change_taken_as_resolved": "0.65 eV"}}, "failed": {"barrier for electrons": "an error in a change of 1.63 eV, against a bar of 0.50 and 1.60 for predicting no change"}}, "known_limit": "Against 12 measured cases on GaN and SiC, ten of this method's conduction edges were within about 0.8 eV, as often high as low. MgO's was about 3 eV too low, and that of an oxide of Al and Ti 1.5 eV too high. So a change in the barrier for electrons between insulators was no better than predicting none.", "caveats": ["By our own rule, a cell is partly crystallised if its cations' strongest Bragg peak is over half a perfect crystal's. Glassy ones have 0.15 to 0.4 of it, and some lie between.", "The hybrid's gaps of these glasses can miss those of real films by about 2 eV either way. Silica's is 9.9 eV against a measured 8.9 (Afanas'ev and Stesmans, 2000), and MgO's barriers on GaN are 2.3 eV for holes and 0.1 for electrons, against a measured 1.2 and 2.8 (Supardan and colleagues, 2019)."], "against_photoemission": "This very pair wasn't compared. In the check's SiO₂ on 4H-SiC, the insulator's conduction edge over the channel's valence edge is 0.13 eV above one group's measured value, and the barrier for holes is 0.88 eV above one group's measured value. This design may miss by another amount.", "quench_ps": 13.8, "partly_crystallised": false, "strongest_bragg_peak_of_the_cations": 0.195, "barriers_ev": {"electrons": 2.93, "holes": 2.302}, "r2scan_gap_at_one_k_point_ev": 2.447, "largest_force_left_ev_angstrom": 0.058, "structure_from_learned_potential": {"lattice_angstrom": [[9.228, 5.328, 0.0], [-9.228, 5.328, 0.0], [0.0, 0.0, 49.464]], "sites_fractional": [["Si", 0.9998, 0.4989, 0.5541], ["Si", 0.1679, 0.8341, 0.5529], ["Si", 0.9986, 0.995, 0.555], ["Si", 0.1658, 0.3337, 0.5558], ["Si", 0.3342, 0.6657, 0.5554], ["Si", 0.3376, 0.1727, 0.5538], ["Si", 0.502, 0.5051, 0.5556], ["Si", 0.6673, 0.8396, 0.5531], ["Si", 0.4986, 0.0068, 0.5554], ["Si", 0.6705, 0.3366, 0.5531], ["Si", 0.8338, 0.6671, 0.5526], ["Si", 0.8362, 0.1705, 0.5528], ["C", 0.1673, 0.6658, 0.5423], ["C", 0.3338, 0.003, 0.5413], ["C", 0.1659, 0.1649, 0.5428], ["C", 0.3332, 0.5007, 0.5421], ["C", 0.4976, 0.837, 0.5425], ["C", 0.5039, 0.3379, 0.5416], ["C", 0.6683, 0.6719, 0.5414], ["C", 0.8373, 0.0035, 0.5415], ["C", 0.6662, 0.1669, 0.5411], ["C", 0.8354, 0.502, 0.5407], ["C", 0.0012, 0.8337, 0.5408], ["C", 0.0017, 0.3356, 0.5408], ["Si", 0.1666, 0.6657, 0.5034], ["Si", 0.3337, 0.0007, 0.5031], ["Si", 0.1662, 0.1661, 0.5038], ["Si", 0.3331, 0.5001, 0.5038], ["Si", 0.499, 0.8339, 0.5036], ["Si", 0.5006, 0.3343, 0.5033], ["Si", 0.6664, 0.6673, 0.5032], ["Si", 0.8347, 0.0008, 0.5031], ["Si", 0.666, 0.1662, 0.503], ["Si", 0.8336, 0.5001, 0.5028], ["Si", 0.0003, 0.8339, 0.5028], ["Si", 0.0007, 0.334, 0.503], ["C", 0.1667, 0.5, 0.4905], ["C", 0.3333, 0.8333, 0.4905], ["C", 0.1667, 1.0, 0.4905], ["C", 0.3333, 0.3333, 0.4905], ["C", 0.5, 0.6667, 0.4905], ["C", 0.5, 0.1667, 0.4905], ["C", 0.6667, 0.5, 0.4905], ["C", 0.8333, 0.8333, 0.4905], ["C", 0.6667, 1.0, 0.4905], ["C", 0.8333, 0.3333, 0.4905], ["C", 0.0, 0.6667, 0.4905], ["C", 0.0, 0.1667, 0.4905], ["Si", 0.1667, 0.5, 0.4522], ["Si", 0.3333, 0.8333, 0.4522], ["Si", 0.1667, 1.0, 0.4522], ["Si", 0.3333, 0.3333, 0.4522], ["Si", 0.5, 0.6667, 0.4522], ["Si", 0.5, 0.1667, 0.4522], ["Si", 0.6667, 0.5, 0.4522], ["Si", 0.8333, 0.8333, 0.4522], ["Si", 0.6667, 1.0, 0.4522], ["Si", 0.8333, 0.3333, 0.4522], ["Si", 0.0, 0.6667, 0.4522], ["Si", 0.0, 0.1667, 0.4522], ["C", 0.1667, 0.6667, 0.4395], ["C", 0.3333, 0.0, 0.4395], ["C", 0.1667, 0.1667, 0.4395], ["C", 0.3333, 0.5, 0.4395], ["C", 0.5, 0.8333, 0.4395], ["C", 0.5, 0.3333, 0.4395], ["C", 0.6667, 0.6667, 0.4395], ["C", 0.8333, 0.0, 0.4395], ["C", 0.6667, 0.1667, 0.4395], ["C", 0.8333, 0.5, 0.4395], ["C", 0.0, 0.8333, 0.4395], ["C", 0.0, 0.3333, 0.4395], ["Si", 0.1667, 0.6667, 0.4013], ["Si", 0.3333, 0.0, 0.4013], ["Si", 0.1667, 0.1667, 0.4013], ["Si", 0.3333, 0.5, 0.4013], ["Si", 0.5, 0.8333, 0.4013], ["Si", 0.5, 0.3333, 0.4013], ["Si", 0.6667, 0.6667, 0.4013], ["Si", 0.8333, 0.0, 0.4013], ["Si", 0.6667, 0.1667, 0.4013], ["Si", 0.8333, 0.5, 0.4013], ["Si", 0.0, 0.8333, 0.4013], ["Si", 0.0, 0.3333, 0.4013], ["C", 1.0, 0.5, 0.3887], ["C", 0.1667, 0.8333, 0.3887], ["C", 0.0, 0.0, 0.3887], ["C", 0.1667, 0.3333, 0.3887], ["C", 0.3333, 0.6667, 0.3887], ["C", 0.3333, 0.1667, 0.3887], ["C", 0.5, 0.5, 0.3887], ["C", 0.6667, 0.8333, 0.3887], ["C", 0.5, 1.0, 0.3887], ["C", 0.6667, 0.3333, 0.3887], ["C", 0.8333, 0.6667, 0.3887], ["C", 0.8333, 0.1667, 0.3887], ["Si", 1.0, 0.5, 0.3504], ["Si", 0.1667, 0.8333, 0.3504], ["Si", 0.0, 0.0, 0.3504], ["Si", 0.1667, 0.3333, 0.3504], ["Si", 0.3333, 0.6667, 0.3504], ["Si", 0.3333, 0.1667, 0.3504], ["Si", 0.5, 0.5, 0.3504], ["Si", 0.6667, 0.8333, 0.3504], ["Si", 0.5, 1.0, 0.3504], ["Si", 0.6667, 0.3333, 0.3504], ["Si", 0.8333, 0.6667, 0.3504], ["Si", 0.8333, 0.1667, 0.3504], ["C", 0.1667, 0.6667, 0.3377], ["C", 0.3333, 0.0, 0.3377], ["C", 0.1667, 0.1667, 0.3377], ["C", 0.3333, 0.5, 0.3377], ["C", 0.5, 0.8333, 0.3377], ["C", 0.5, 0.3333, 0.3377], ["C", 0.6667, 0.6667, 0.3377], ["C", 0.8333, 0.0, 0.3377], ["C", 0.6667, 0.1667, 0.3377], ["C", 0.8333, 0.5, 0.3377], ["C", 0.0, 0.8333, 0.3377], ["C", 0.0, 0.3333, 0.3377], ["H", 0.1667, 0.6667, 0.316], ["H", 0.3333, 0.0, 0.316], ["H", 0.1667, 0.1667, 0.316], ["H", 0.3333, 0.5, 0.316], ["H", 0.5, 0.8333, 0.316], ["H", 0.5, 0.3333, 0.316], ["H", 0.6667, 0.6667, 0.316], ["H", 0.8333, 0.0, 0.316], ["H", 0.6667, 0.1667, 0.316], ["H", 0.8333, 0.5, 0.316], ["H", 0.0, 0.8333, 0.316], ["H", 0.0, 0.3333, 0.316], ["Si", 0.9964, 0.4997, 0.0001], ["Si", 0.1676, 0.8352, 0.001], ["Si", 0.9975, 0.0006, 0.0003], ["Si", 0.1631, 0.3309, 0.0001], ["Si", 0.3326, 0.667, 0.0005], ["Si", 0.3313, 0.1646, 0.0008], ["Si", 0.4978, 0.5034, 0.9991], ["Si", 0.6646, 0.8323, 0.0008], ["Si", 0.4968, 0.0, 0.0006], ["Si", 0.6674, 0.3354, 1.0], ["Si", 0.8309, 0.6624, 0.9996], ["Si", 0.8345, 0.1669, 0.9998], ["C", 0.1651, 0.6661, 0.0121], ["C", 0.3326, 0.0004, 0.0144], ["C", 0.1651, 0.1657, 0.0129], ["C", 0.3303, 0.4984, 0.0125], ["C", 0.499, 0.8341, 0.0131], ["C", 0.4988, 0.3353, 0.0113], ["C", 0.6665, 0.6659, 0.0126], ["C", 0.8309, 0.9991, 0.013], ["C", 0.6665, 0.1669, 0.0116], ["C", 0.8321, 0.5, 0.0137], ["C", 0.9973, 0.8322, 0.0116], ["C", 0.9988, 0.3344, 0.0128], ["Si", 0.1665, 0.6664, 0.0508], ["Si", 0.3332, 0.0, 0.0516], ["Si", 0.1664, 0.1665, 0.0511], ["Si", 0.3327, 0.4994, 0.0508], ["Si", 0.4998, 0.8337, 0.0511], ["Si", 0.4999, 0.3341, 0.0505], ["Si", 0.6668, 0.6662, 0.0509], ["Si", 0.8327, 0.9998, 0.0511], ["Si", 0.6669, 0.1668, 0.0506], ["Si", 0.833, 0.5, 0.0513], ["Si", 0.9992, 0.8331, 0.0507], ["Si", 0.9998, 0.3337, 0.0509], ["C", 0.1667, 0.5, 0.0635], ["C", 0.3333, 0.8333, 0.0635], ["C", 0.1667, 1.0, 0.0635], ["C", 0.3333, 0.3333, 0.0635], ["C", 0.5, 0.6667, 0.0635], ["C", 0.5, 0.1667, 0.0635], ["C", 0.6667, 0.5, 0.0635], ["C", 0.8333, 0.8333, 0.0635], ["C", 0.6667, 1.0, 0.0635], ["C", 0.8333, 0.3333, 0.0635], ["C", 0.0, 0.6667, 0.0635], ["C", 0.0, 0.1667, 0.0635], ["Si", 0.1667, 0.5, 0.1018], ["Si", 0.3333, 0.8333, 0.1018], ["Si", 0.1667, 1.0, 0.1018], ["Si", 0.3333, 0.3333, 0.1018], ["Si", 0.5, 0.6667, 0.1018], ["Si", 0.5, 0.1667, 0.1018], ["Si", 0.6667, 0.5, 0.1018], ["Si", 0.8333, 0.8333, 0.1018], ["Si", 0.6667, 1.0, 0.1018], ["Si", 0.8333, 0.3333, 0.1018], ["Si", 0.0, 0.6667, 0.1018], ["Si", 0.0, 0.1667, 0.1018], ["C", 0.1667, 0.6667, 0.1146], ["C", 0.3333, 0.0, 0.1146], ["C", 0.1667, 0.1667, 0.1146], ["C", 0.3333, 0.5, 0.1146], ["C", 0.5, 0.8333, 0.1146], ["C", 0.5, 0.3333, 0.1146], ["C", 0.6667, 0.6667, 0.1146], ["C", 0.8333, 0.0, 0.1146], ["C", 0.6667, 0.1667, 0.1146], ["C", 0.8333, 0.5, 0.1146], ["C", 0.0, 0.8333, 0.1146], ["C", 0.0, 0.3333, 0.1146], ["Si", 0.1667, 0.6667, 0.1527], ["Si", 0.3333, 0.0, 0.1527], ["Si", 0.1667, 0.1667, 0.1527], ["Si", 0.3333, 0.5, 0.1527], ["Si", 0.5, 0.8333, 0.1527], ["Si", 0.5, 0.3333, 0.1527], ["Si", 0.6667, 0.6667, 0.1527], ["Si", 0.8333, 0.0, 0.1527], ["Si", 0.6667, 0.1667, 0.1527], ["Si", 0.8333, 0.5, 0.1527], ["Si", 0.0, 0.8333, 0.1527], ["Si", 0.0, 0.3333, 0.1527], ["C", 1.0, 0.5, 0.1653], ["C", 0.1667, 0.8333, 0.1653], ["C", 0.0, 0.0, 0.1653], ["C", 0.1667, 0.3333, 0.1653], ["C", 0.3333, 0.6667, 0.1653], ["C", 0.3333, 0.1667, 0.1653], ["C", 0.5, 0.5, 0.1653], ["C", 0.6667, 0.8333, 0.1653], ["C", 0.5, 1.0, 0.1653], ["C", 0.6667, 0.3333, 0.1653], ["C", 0.8333, 0.6667, 0.1653], ["C", 0.8333, 0.1667, 0.1653], ["Si", 1.0, 0.5, 0.2036], ["Si", 0.1667, 0.8333, 0.2036], ["Si", 0.0, 0.0, 0.2036], ["Si", 0.1667, 0.3333, 0.2036], ["Si", 0.3333, 0.6667, 0.2036], ["Si", 0.3333, 0.1667, 0.2036], ["Si", 0.5, 0.5, 0.2036], ["Si", 0.6667, 0.8333, 0.2036], ["Si", 0.5, 1.0, 0.2036], ["Si", 0.6667, 0.3333, 0.2036], ["Si", 0.8333, 0.6667, 0.2036], ["Si", 0.8333, 0.1667, 0.2036], ["C", 0.1667, 0.6667, 0.2164], ["C", 0.3333, 0.0, 0.2164], ["C", 0.1667, 0.1667, 0.2164], ["C", 0.3333, 0.5, 0.2164], ["C", 0.5, 0.8333, 0.2164], ["C", 0.5, 0.3333, 0.2164], ["C", 0.6667, 0.6667, 0.2164], ["C", 0.8333, 0.0, 0.2164], ["C", 0.6667, 0.1667, 0.2164], ["C", 0.8333, 0.5, 0.2164], ["C", 0.0, 0.8333, 0.2164], ["C", 0.0, 0.3333, 0.2164], ["H", 0.1667, 0.6667, 0.238], ["H", 0.3333, 0.0, 0.238], ["H", 0.1667, 0.1667, 0.238], ["H", 0.3333, 0.5, 0.238], ["H", 0.5, 0.8333, 0.238], ["H", 0.5, 0.3333, 0.238], ["H", 0.6667, 0.6667, 0.238], ["H", 0.8333, 0.0, 0.238], ["H", 0.6667, 0.1667, 0.238], ["H", 0.8333, 0.5, 0.238], ["H", 0.0, 0.8333, 0.238], ["H", 0.0, 0.3333, 0.238], ["O", 0.0203, 0.8114, 0.6283], ["Si", 0.8174, 0.1468, 0.6517], ["O", 0.3391, 0.1178, 0.8319], ["O", 0.7449, 0.0471, 0.796], ["O", 0.8571, 0.1663, 0.967], ["O", 0.0952, 0.9692, 0.807], ["Ca", 0.3156, 0.8763, 0.7095], ["O", 0.1241, 0.1691, 0.844], ["O", 0.0431, 0.5534, 0.7547], ["O", 0.1415, 0.3067, 0.9672], ["Ca", 0.0349, 0.5138, 0.9], ["Si", 0.9972, 0.9189, 0.78], ["O", 0.3525, 0.672, 0.9676], ["O", 0.3163, 0.6879, 0.6903], ["O", 0.0355, 0.0666, 0.7637], ["Si", 0.7386, 0.8998, 0.806], ["Si", 0.0236, 0.2605, 0.6915], ["O", 0.4886, 0.0299, 0.5891], ["Ca", 0.4494, 0.845, 0.8951], ["O", 0.531, 0.3808, 0.8694], ["Si", 0.1828, 0.6896, 0.8284], ["O", 0.3023, 0.5613, 0.6408], ["O", 0.253, 0.2458, 0.7951], ["O", 0.826, 0.1635, 0.6884], ["O", 0.1849, 0.9765, 0.7154], ["O", 0.978, 0.4766, 0.5878], ["O", 0.1521, 0.3222, 0.5877], ["O", 0.289, 0.0148, 0.6265], ["O", 0.8668, 0.2739, 0.7631], ["O", 0.0643, 0.1422, 0.703], ["Si", 0.9302, 0.3987, 0.8431], ["O", 0.4231, 0.5184, 0.8379], ["O", 0.3546, 0.1821, 0.5871], ["O", 0.7329, 0.4993, 0.6415], ["O", 0.8348, 0.1883, 0.5861], ["O", 0.0125, 0.7904, 0.7646], ["O", 0.9895, 0.0157, 0.9672], ["Si", 0.4556, 0.6764, 0.8288], ["O", 0.8314, 0.4772, 0.9212], ["Si", 0.3242, 0.569, 0.6739], ["Si", 0.2003, 0.132, 0.8207], ["O", 0.0166, 0.3641, 0.716], ["O", 0.5751, 0.7628, 0.8058], ["O", 0.4751, 0.0011, 0.9675], ["Ca", 0.1286, 0.1841, 0.6204], ["O", 0.5239, 0.7972, 0.6291], ["Si", 0.556, 0.4898, 0.846], ["O", 0.6893, 0.6538, 0.8548], ["O", 0.9985, 0.2376, 0.6565], ["O", 0.5407, 0.2278, 0.6299], ["Si", 0.6865, 0.8756, 0.6173], ["Si", 0.9905, 0.637, 0.7758], ["O", 0.976, 0.5017, 0.967], ["Si", 0.7006, 0.8079, 0.8612], ["Si", 0.1763, 0.887, 0.9045], ["Si", 0.3335, 0.0094, 0.8551], ["O", 0.9307, 0.3083, 0.8165], ["O", 0.1988, 0.7489, 0.9], ["Si", 0.6842, 0.3386, 0.647], ["O", 0.6873, 0.3555, 0.9671], ["Ca", 0.5494, 0.5268, 0.6294], ["O", 0.6778, 0.2569, 0.7989], ["O", 0.5115, 0.5177, 0.5873], ["Si", 0.9018, 0.8023, 0.6067], ["Si", 0.4941, 0.6754, 0.9534], ["O", 0.2481, 0.7595, 0.6308], ["Si", 0.3293, 0.9996, 0.9558], ["Si", 0.1798, 0.8494, 0.618], ["Si", 0.3514, 0.698, 0.6207], ["Si", 0.2088, 0.1335, 0.714], ["Si", 0.8056, 0.2182, 0.7932], ["O", 0.592, 0.4472, 0.8161], ["O", 0.8894, 0.3246, 0.8723], ["O", 0.334, 0.3117, 0.6426], ["O", 0.2096, 0.9904, 0.8776], ["O", 0.0842, 0.6766, 0.8033], ["O", 0.3294, 0.143, 0.9679], ["O", 0.6386, 0.064, 0.6577], ["O", 0.459, 0.5293, 0.6764], ["O", 0.2616, 0.8424, 0.8435], ["O", 0.3345, 0.6701, 0.5887], ["Ca", 0.018, 0.0634, 0.8805], ["O", 0.2738, 0.2366, 0.7409], ["O", 0.7608, 0.7767, 0.6242], ["O", 0.8285, 0.641, 0.9658], ["O", 0.5074, 0.7065, 0.9225], ["O", 0.6957, 0.3359, 0.5863], ["O", 0.5415, 0.0471, 0.7106], ["O", 0.1878, 0.8553, 0.9682], ["O", 0.6476, 0.8135, 0.9675], ["O", 0.6739, 0.8721, 0.5853], ["O", 0.8464, 0.6716, 0.5856], ["O", 0.3093, 0.6626, 0.818], ["Si", 0.8357, 0.3297, 0.5984], ["O", 0.8133, 0.2964, 0.6322], ["Si", 0.9999, 0.1659, 0.953], ["O", 0.8233, 0.5307, 0.7845], ["Si", 0.177, 0.2312, 0.7662], ["O", 0.3429, 0.2346, 0.693], ["O", 0.4811, 0.0503, 0.8709], ["O", 0.9951, 0.1499, 0.9218], ["O", 0.4968, 0.5318, 0.9662], ["O", 0.1381, 0.3603, 0.7627], ["Si", 0.8297, 0.4933, 0.9528], ["Ca", 0.8239, 0.8333, 0.9304], ["Ca", 0.6554, 0.2876, 0.8818], ["O", 0.3242, 0.9923, 0.9238], ["O", 0.7952, 0.9238, 0.8374], ["O", 0.9805, 0.961, 0.5894], ["O", 0.027, 0.8648, 0.9153], ["O", 0.7705, 0.8829, 0.8892], ["O", 0.0828, 0.5537, 0.8492], ["Si", 0.6505, 0.1348, 0.6881], ["O", 0.8274, 0.8486, 0.7874], ["O", 0.674, 0.2941, 0.6788], ["Si", 0.0178, 0.3896, 0.7484], ["O", 0.2103, 0.3921, 0.6834], ["Si", 0.4301, 0.1198, 0.6079], ["Si", 0.7214, 0.4212, 0.8079], ["Si", 0.3433, 0.3513, 0.6733], ["O", 0.8087, 0.4464, 0.8368], ["O", 0.81, 0.0296, 0.6296], ["O", 0.529, 0.7768, 0.857], ["O", 0.168, 0.8323, 0.5857]]}, "structure_after_r2scan": {"lattice_angstrom": [[9.228, 5.328, 0.0], [-9.228, 5.328, 0.0], [0.0, 0.0, 49.464]], "sites_fractional": [["Si", 0.9996, 0.498, 0.554], ["Si", 0.1676, 0.8329, 0.5528], ["Si", 0.9985, 0.994, 0.5547], ["Si", 0.1659, 0.333, 0.5557], ["Si", 0.3344, 0.6649, 0.5552], ["Si", 0.338, 0.1713, 0.5539], ["Si", 0.5018, 0.504, 0.5554], ["Si", 0.6674, 0.8386, 0.5529], ["Si", 0.4984, 0.0049, 0.5549], ["Si", 0.6707, 0.3354, 0.5532], ["Si", 0.8336, 0.6665, 0.5525], ["Si", 0.8358, 0.1695, 0.5527], ["C", 0.1674, 0.6651, 0.5422], ["C", 0.3333, 0.0018, 0.5412], ["C", 0.1664, 0.1642, 0.5429], ["C", 0.3333, 0.5, 0.542], ["C", 0.4979, 0.8358, 0.5423], ["C", 0.5038, 0.3366, 0.5417], ["C", 0.6683, 0.671, 0.5413], ["C", 0.8372, 0.0027, 0.5414], ["C", 0.6661, 0.1659, 0.541], ["C", 0.8351, 0.5013, 0.5407], ["C", 0.0012, 0.8327, 0.5407], ["C", 0.0016, 0.3347, 0.5407], ["Si", 0.1666, 0.6654, 0.5035], ["Si", 0.3335, 0.0005, 0.5031], ["Si", 0.1663, 0.1658, 0.5039], ["Si", 0.333, 0.5, 0.5038], ["Si", 0.499, 0.8336, 0.5036], ["Si", 0.5008, 0.3341, 0.5034], ["Si", 0.6665, 0.6672, 0.5032], ["Si", 0.8348, 0.0008, 0.5031], ["Si", 0.6659, 0.1661, 0.503], ["Si", 0.8336, 0.5, 0.5029], ["Si", 0.0003, 0.8337, 0.5028], ["Si", 0.0008, 0.334, 0.5031], ["C", 0.1667, 0.5, 0.4905], ["C", 0.3333, 0.8333, 0.4905], ["C", 0.1667, 1.0, 0.4905], ["C", 0.3333, 0.3333, 0.4905], ["C", 0.5, 0.6667, 0.4905], ["C", 0.5, 0.1667, 0.4905], ["C", 0.6667, 0.5, 0.4905], ["C", 0.8333, 0.8333, 0.4905], ["C", 0.6667, 1.0, 0.4905], ["C", 0.8333, 0.3333, 0.4905], ["C", 0.0, 0.6667, 0.4905], ["C", 0.0, 0.1667, 0.4905], ["Si", 0.1667, 0.5, 0.4522], ["Si", 0.3333, 0.8333, 0.4522], ["Si", 0.1667, 1.0, 0.4522], ["Si", 0.3333, 0.3333, 0.4522], ["Si", 0.5, 0.6667, 0.4522], ["Si", 0.5, 0.1667, 0.4522], ["Si", 0.6667, 0.5, 0.4522], ["Si", 0.8333, 0.8333, 0.4522], ["Si", 0.6667, 1.0, 0.4522], ["Si", 0.8333, 0.3333, 0.4522], ["Si", 0.0, 0.6667, 0.4522], ["Si", 0.0, 0.1667, 0.4522], ["C", 0.1667, 0.6667, 0.4395], ["C", 0.3333, 0.0, 0.4395], ["C", 0.1667, 0.1667, 0.4395], ["C", 0.3333, 0.5, 0.4395], ["C", 0.5, 0.8333, 0.4395], ["C", 0.5, 0.3333, 0.4395], ["C", 0.6667, 0.6667, 0.4395], ["C", 0.8333, 0.0, 0.4395], ["C", 0.6667, 0.1667, 0.4395], ["C", 0.8333, 0.5, 0.4395], ["C", 0.0, 0.8333, 0.4395], ["C", 0.0, 0.3333, 0.4395], ["Si", 0.1667, 0.6667, 0.4013], ["Si", 0.3333, 0.0, 0.4013], ["Si", 0.1667, 0.1667, 0.4013], ["Si", 0.3333, 0.5, 0.4013], ["Si", 0.5, 0.8333, 0.4013], ["Si", 0.5, 0.3333, 0.4013], ["Si", 0.6667, 0.6667, 0.4013], ["Si", 0.8333, 0.0, 0.4013], ["Si", 0.6667, 0.1667, 0.4013], ["Si", 0.8333, 0.5, 0.4013], ["Si", 0.0, 0.8333, 0.4013], ["Si", 0.0, 0.3333, 0.4013], ["C", 1.0, 0.5, 0.3887], ["C", 0.1667, 0.8333, 0.3887], ["C", 0.0, 0.0, 0.3887], ["C", 0.1667, 0.3333, 0.3887], ["C", 0.3333, 0.6667, 0.3887], ["C", 0.3333, 0.1667, 0.3887], ["C", 0.5, 0.5, 0.3887], ["C", 0.6667, 0.8333, 0.3887], ["C", 0.5, 1.0, 0.3887], ["C", 0.6667, 0.3333, 0.3887], ["C", 0.8333, 0.6667, 0.3887], ["C", 0.8333, 0.1667, 0.3887], ["Si", 1.0, 0.5, 0.3504], ["Si", 0.1667, 0.8333, 0.3504], ["Si", 0.0, 0.0, 0.3504], ["Si", 0.1667, 0.3333, 0.3504], ["Si", 0.3333, 0.6667, 0.3504], ["Si", 0.3333, 0.1667, 0.3504], ["Si", 0.5, 0.5, 0.3504], ["Si", 0.6667, 0.8333, 0.3504], ["Si", 0.5, 1.0, 0.3504], ["Si", 0.6667, 0.3333, 0.3504], ["Si", 0.8333, 0.6667, 0.3504], ["Si", 0.8333, 0.1667, 0.3504], ["C", 0.1667, 0.6667, 0.3377], ["C", 0.3333, 0.0, 0.3377], ["C", 0.1667, 0.1667, 0.3377], ["C", 0.3333, 0.5, 0.3377], ["C", 0.5, 0.8333, 0.3377], ["C", 0.5, 0.3333, 0.3377], ["C", 0.6667, 0.6667, 0.3377], ["C", 0.8333, 0.0, 0.3377], ["C", 0.6667, 0.1667, 0.3377], ["C", 0.8333, 0.5, 0.3377], ["C", 0.0, 0.8333, 0.3377], ["C", 0.0, 0.3333, 0.3377], ["H", 0.1667, 0.6667, 0.316], ["H", 0.3333, 0.0, 0.316], ["H", 0.1667, 0.1667, 0.316], ["H", 0.3333, 0.5, 0.316], ["H", 0.5, 0.8333, 0.316], ["H", 0.5, 0.3333, 0.316], ["H", 0.6667, 0.6667, 0.316], ["H", 0.8333, 0.0, 0.316], ["H", 0.6667, 0.1667, 0.316], ["H", 0.8333, 0.5, 0.316], ["H", 0.0, 0.8333, 0.316], ["H", 0.0, 0.3333, 0.316], ["Si", 0.9961, 0.498, 0.0001], ["Si", 0.1671, 0.8335, 0.0008], ["Si", 0.9971, 0.9991, 0.0001], ["Si", 0.1625, 0.3292, 0.9998], ["Si", 0.3327, 0.6655, 0.0002], ["Si", 0.331, 0.1631, 0.0005], ["Si", 0.4975, 0.5013, 0.9992], ["Si", 0.6643, 0.8308, 0.0007], ["Si", 0.4967, 0.9985, 0.0006], ["Si", 0.6665, 0.3335, 0.0], ["Si", 0.8304, 0.6608, 0.9996], ["Si", 0.834, 0.1654, 0.9996], ["C", 0.165, 0.6647, 0.0119], ["C", 0.3322, 0.999, 0.0143], ["C", 0.1652, 0.1644, 0.0127], ["C", 0.3296, 0.4967, 0.0124], ["C", 0.4988, 0.8329, 0.0129], ["C", 0.4982, 0.3335, 0.0114], ["C", 0.6663, 0.6647, 0.0126], ["C", 0.8305, 0.9976, 0.0128], ["C", 0.6662, 0.1655, 0.0116], ["C", 0.8317, 0.4985, 0.0137], ["C", 0.997, 0.8309, 0.0114], ["C", 0.9985, 0.3331, 0.0127], ["Si", 0.1665, 0.666, 0.0507], ["Si", 0.3331, 0.9998, 0.0515], ["Si", 0.1665, 0.1662, 0.0509], ["Si", 0.3323, 0.4989, 0.0507], ["Si", 0.4998, 0.8335, 0.051], ["Si", 0.4997, 0.3337, 0.0504], ["Si", 0.6668, 0.666, 0.0508], ["Si", 0.8325, 0.9994, 0.0509], ["Si", 0.6669, 0.1665, 0.0505], ["Si", 0.8329, 0.4998, 0.0512], ["Si", 0.9991, 0.8329, 0.0505], ["Si", 0.9997, 0.3335, 0.0508], ["C", 0.1667, 0.5, 0.0635], ["C", 0.3333, 0.8333, 0.0635], ["C", 0.1667, 1.0, 0.0635], ["C", 0.3333, 0.3333, 0.0635], ["C", 0.5, 0.6667, 0.0635], ["C", 0.5, 0.1667, 0.0635], ["C", 0.6667, 0.5, 0.0635], ["C", 0.8333, 0.8333, 0.0635], ["C", 0.6667, 1.0, 0.0635], ["C", 0.8333, 0.3333, 0.0635], ["C", 0.0, 0.6667, 0.0635], ["C", 0.0, 0.1667, 0.0635], ["Si", 0.1667, 0.5, 0.1018], ["Si", 0.3333, 0.8333, 0.1018], ["Si", 0.1667, 1.0, 0.1018], ["Si", 0.3333, 0.3333, 0.1018], ["Si", 0.5, 0.6667, 0.1018], ["Si", 0.5, 0.1667, 0.1018], ["Si", 0.6667, 0.5, 0.1018], ["Si", 0.8333, 0.8333, 0.1018], ["Si", 0.6667, 1.0, 0.1018], ["Si", 0.8333, 0.3333, 0.1018], ["Si", 0.0, 0.6667, 0.1018], ["Si", 0.0, 0.1667, 0.1018], ["C", 0.1667, 0.6667, 0.1146], ["C", 0.3333, 0.0, 0.1146], ["C", 0.1667, 0.1667, 0.1146], ["C", 0.3333, 0.5, 0.1146], ["C", 0.5, 0.8333, 0.1146], ["C", 0.5, 0.3333, 0.1146], ["C", 0.6667, 0.6667, 0.1146], ["C", 0.8333, 0.0, 0.1146], ["C", 0.6667, 0.1667, 0.1146], ["C", 0.8333, 0.5, 0.1146], ["C", 0.0, 0.8333, 0.1146], ["C", 0.0, 0.3333, 0.1146], ["Si", 0.1667, 0.6667, 0.1527], ["Si", 0.3333, 0.0, 0.1527], ["Si", 0.1667, 0.1667, 0.1527], ["Si", 0.3333, 0.5, 0.1527], ["Si", 0.5, 0.8333, 0.1527], ["Si", 0.5, 0.3333, 0.1527], ["Si", 0.6667, 0.6667, 0.1527], ["Si", 0.8333, 0.0, 0.1527], ["Si", 0.6667, 0.1667, 0.1527], ["Si", 0.8333, 0.5, 0.1527], ["Si", 0.0, 0.8333, 0.1527], ["Si", 0.0, 0.3333, 0.1527], ["C", 1.0, 0.5, 0.1653], ["C", 0.1667, 0.8333, 0.1653], ["C", 0.0, 0.0, 0.1653], ["C", 0.1667, 0.3333, 0.1653], ["C", 0.3333, 0.6667, 0.1653], ["C", 0.3333, 0.1667, 0.1653], ["C", 0.5, 0.5, 0.1653], ["C", 0.6667, 0.8333, 0.1653], ["C", 0.5, 1.0, 0.1653], ["C", 0.6667, 0.3333, 0.1653], ["C", 0.8333, 0.6667, 0.1653], ["C", 0.8333, 0.1667, 0.1653], ["Si", 1.0, 0.5, 0.2036], ["Si", 0.1667, 0.8333, 0.2036], ["Si", 0.0, 0.0, 0.2036], ["Si", 0.1667, 0.3333, 0.2036], ["Si", 0.3333, 0.6667, 0.2036], ["Si", 0.3333, 0.1667, 0.2036], ["Si", 0.5, 0.5, 0.2036], ["Si", 0.6667, 0.8333, 0.2036], ["Si", 0.5, 1.0, 0.2036], ["Si", 0.6667, 0.3333, 0.2036], ["Si", 0.8333, 0.6667, 0.2036], ["Si", 0.8333, 0.1667, 0.2036], ["C", 0.1667, 0.6667, 0.2164], ["C", 0.3333, 0.0, 0.2164], ["C", 0.1667, 0.1667, 0.2164], ["C", 0.3333, 0.5, 0.2164], ["C", 0.5, 0.8333, 0.2164], ["C", 0.5, 0.3333, 0.2164], ["C", 0.6667, 0.6667, 0.2164], ["C", 0.8333, 0.0, 0.2164], ["C", 0.6667, 0.1667, 0.2164], ["C", 0.8333, 0.5, 0.2164], ["C", 0.0, 0.8333, 0.2164], ["C", 0.0, 0.3333, 0.2164], ["H", 0.1667, 0.6667, 0.238], ["H", 0.3333, 0.0, 0.238], ["H", 0.1667, 0.1667, 0.238], ["H", 0.3333, 0.5, 0.238], ["H", 0.5, 0.8333, 0.238], ["H", 0.5, 0.3333, 0.238], ["H", 0.6667, 0.6667, 0.238], ["H", 0.8333, 0.0, 0.238], ["H", 0.6667, 0.1667, 0.238], ["H", 0.8333, 0.5, 0.238], ["H", 0.0, 0.8333, 0.238], ["H", 0.0, 0.3333, 0.238], ["O", 0.0191, 0.808, 0.6281], ["Si", 0.8289, 0.1462, 0.6519], ["O", 0.3432, 0.0882, 0.8316], ["O", 0.7505, 0.0269, 0.7953], ["O", 0.8559, 0.1641, 0.9667], ["O", 0.0957, 0.9476, 0.808], ["Ca", 0.3349, 0.8728, 0.7127], ["O", 0.1339, 0.1496, 0.8448], ["O", 0.0623, 0.5404, 0.7569], ["O", 0.1402, 0.3041, 0.9668], ["Ca", 0.0307, 0.4966, 0.9017], ["Si", 0.0039, 0.9001, 0.7803], ["O", 0.3536, 0.6694, 0.9672], ["O", 0.3287, 0.6897, 0.6903], ["O", 0.0468, 0.0484, 0.7639], ["Si", 0.7427, 0.8785, 0.8052], ["Si", 0.0364, 0.257, 0.692], ["O", 0.4877, 0.0249, 0.5886], ["Ca", 0.4418, 0.8167, 0.8931], ["O", 0.5367, 0.3566, 0.8679], ["Si", 0.1888, 0.6659, 0.8297], ["O", 0.3109, 0.5623, 0.6406], ["O", 0.2632, 0.2216, 0.7957], ["O", 0.8426, 0.1715, 0.689], ["O", 0.2035, 0.9735, 0.713], ["O", 0.9781, 0.4755, 0.5877], ["O", 0.1534, 0.322, 0.5875], ["O", 0.2892, 0.01, 0.6262], ["O", 0.8821, 0.2598, 0.7644], ["O", 0.0799, 0.1392, 0.7027], ["Si", 0.9322, 0.3797, 0.8442], ["O", 0.4303, 0.4966, 0.8369], ["O", 0.357, 0.1796, 0.5874], ["O", 0.73, 0.4896, 0.641], ["O", 0.8346, 0.1875, 0.5858], ["O", 0.0259, 0.7748, 0.7652], ["O", 0.9884, 0.0131, 0.9668], ["Si", 0.4608, 0.654, 0.8281], ["O", 0.8293, 0.4716, 0.9214], ["Si", 0.3344, 0.5699, 0.6738], ["Si", 0.2065, 0.1089, 0.8215], ["O", 0.0348, 0.3577, 0.7177], ["O", 0.5781, 0.7426, 0.8048], ["O", 0.4755, 0.9993, 0.9674], ["Ca", 0.1436, 0.1868, 0.6195], ["O", 0.5257, 0.8033, 0.6286], ["Si", 0.564, 0.4693, 0.845], ["O", 0.6956, 0.6331, 0.8544], ["O", 0.0092, 0.2303, 0.6565], ["O", 0.545, 0.2136, 0.6303], ["Si", 0.6887, 0.878, 0.617], ["Si", 0.0024, 0.6216, 0.7768], ["O", 0.9749, 0.4987, 0.9669], ["Si", 0.7066, 0.7873, 0.8607], ["Si", 0.1763, 0.8735, 0.9054], ["Si", 0.3378, 0.9859, 0.8558], ["O", 0.9324, 0.2827, 0.8186], ["O", 0.1947, 0.7324, 0.9023], ["Si", 0.686, 0.3307, 0.6473], ["O", 0.6859, 0.3525, 0.9671], ["Ca", 0.5556, 0.5283, 0.6289], ["O", 0.6866, 0.2399, 0.7987], ["O", 0.5104, 0.515, 0.5871], ["Si", 0.9022, 0.8023, 0.6066], ["Si", 0.495, 0.6708, 0.9535], ["O", 0.2444, 0.752, 0.6304], ["Si", 0.3295, 0.9967, 0.9558], ["Si", 0.1784, 0.8447, 0.6179], ["Si", 0.3538, 0.6976, 0.6205], ["Si", 0.2243, 0.1294, 0.7133], ["Si", 0.8136, 0.199, 0.794], ["O", 0.6016, 0.4308, 0.8149], ["O", 0.8831, 0.3094, 0.8736], ["O", 0.3468, 0.3123, 0.6425], ["O", 0.2096, 0.9664, 0.8771], ["O", 0.0892, 0.6608, 0.8053], ["O", 0.33, 0.1407, 0.9676], ["O", 0.6522, 0.0601, 0.6594], ["O", 0.4695, 0.5313, 0.6759], ["O", 0.274, 0.8161, 0.8459], ["O", 0.3362, 0.6691, 0.5885], ["Ca", 0.0266, 0.0486, 0.8818], ["O", 0.2859, 0.2221, 0.7414], ["O", 0.7611, 0.7771, 0.6241], ["O", 0.8277, 0.6381, 0.9657], ["O", 0.51, 0.697, 0.9223], ["O", 0.6967, 0.3338, 0.5864], ["O", 0.5595, 0.0484, 0.7122], ["O", 0.1876, 0.8527, 0.968], ["O", 0.6473, 0.8104, 0.9673], ["O", 0.6748, 0.8701, 0.5851], ["O", 0.8453, 0.6711, 0.5856], ["O", 0.3122, 0.638, 0.8178], ["Si", 0.8372, 0.3285, 0.5986], ["O", 0.8196, 0.2952, 0.6324], ["Si", 0.9982, 0.1629, 0.9529], ["O", 0.8332, 0.5132, 0.7834], ["Si", 0.1888, 0.2123, 0.767], ["O", 0.3584, 0.2393, 0.6931], ["O", 0.4844, 0.03, 0.8723], ["O", 0.9927, 0.1475, 0.9215], ["O", 0.4967, 0.5276, 0.9663], ["O", 0.1521, 0.3431, 0.7642], ["Si", 0.8284, 0.4898, 0.9531], ["Ca", 0.823, 0.8231, 0.9308], ["Ca", 0.6514, 0.265, 0.8856], ["O", 0.3231, 0.9872, 0.9238], ["O", 0.7989, 0.9013, 0.8365], ["O", 0.9813, 0.9598, 0.5891], ["O", 0.0293, 0.8612, 0.9153], ["O", 0.7774, 0.8644, 0.8884], ["O", 0.0898, 0.5298, 0.8504], ["Si", 0.6656, 0.1357, 0.6893], ["O", 0.8324, 0.8288, 0.7864], ["O", 0.6809, 0.2901, 0.679], ["Si", 0.034, 0.3761, 0.7502], ["O", 0.2205, 0.3924, 0.6829], ["Si", 0.4314, 0.1141, 0.6079], ["Si", 0.7316, 0.4052, 0.8071], ["Si", 0.3552, 0.353, 0.6733], ["O", 0.8235, 0.4385, 0.8354], ["O", 0.8155, 0.0316, 0.6286], ["O", 0.5345, 0.7544, 0.8562], ["O", 0.1675, 0.8305, 0.5856]]}, "definitions": "The barrier for holes is the channel's valence edge less the insulator's, and that for electrons is the insulator's conduction edge less the channel's. By our own rule, the glass's valence edge passes over one filled level for every 20 anions, which in oxides usually puts it 0.2 to 0.7 eV under the highest, and with nitrogen can put it further. Its conduction edge passes over up to as many empty levels that are spread over fewer than ten atoms.", "run_times": ["r²SCAN and HSE06 on the channel's crystal (8 atoms): 8 s on 16 vCPUs (Intel Xeon).", "melt, quench and vibrations of the glass with PET-MAD, 6 runs (112 atoms): 963 to 2,879 s each on 4 vCPUs (AMD EPYC, Intel Xeon).", "r²SCAN relaxation of the glass in the DFT code, 6 runs (112 atoms): 143 to 340 s each on 16 vCPUs (AMD EPYC).", "levels of the glass in the DFT code, once with HSE06 and twice with dielectric-dependent PBE0, 6 runs (112 atoms): 212 to 683 s each on 16 vCPUs (AMD EPYC, Intel Xeon).", "melt and quench of the insulator on the channel with PET-MAD, 10 runs (292 atoms): 801 to 4,091 s each on 16 vCPUs (AMD EPYC, Intel Xeon).", "r²SCAN relaxation of the stack in the DFT code, 10 runs (388 atoms): 167 to 301 s each on 16 vCPUs (AMD EPYC)."]}